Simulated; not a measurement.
{"formula": "TlNiCoCl6", "space_group": "P312", "property": "relaxed structure and formation energy", "method": {"name": "r²SCAN+U+rVV10 (U = 2.4 eV on Ni and 2.3 eV on Co)", "program": "our DFT code", "known_error": "On oxides and halides with a U in our tests, it missed measured formation enthalpies by 0.03 eV per atom and volumes by 2% on average. Its competing phases and elements may have used any of our builds. Put on one zero, their energies agreed within 0.13 meV per atom in nine of ten, but about one magnetic run in fifty ended in another state."}, "notes": ["A learned potential took the relaxation's first steps, and DFT finished it. No distortion of lower symmetry was looked for, except any that an order of spins or orbitals brings, so the crystal may be unstable against one.", "The values with spin–orbit coupling rest on a further run, with no atom moved and the spins started along c. All the others leave it out. In our tests on six compounds, our DFT code and VASP differed by 0.01 eV per atom on average in the coupling's effect on the formation energy.", "The hull is built from a list of measured and predicted phases of these elements, in the same method. Most of those were relaxed by a learned potential and then loosely by DFT, which in a few left the potential's cell as it was.", "The energies of the metals with a U, and of O₂, F₂ and Cl₂, each have a shift that is fitted to measured formation enthalpies.", "The formation energy is relative to hcp Tl, Ni's fitted energy, Co's fitted energy and Cl₂'s fitted energy.", "Our list of phases has no other structure of this formula, so none was compared.", "In our tests on five chlorides and bromides, the gap in r²SCAN with a U was up to 1.5 eV too narrow.", "r²SCAN+U+rVV10 can choose the wrong magnetic order, or give one to a crystal that really has none."], "caution": "Some of these results are doubtful; see the notes after them.", "values": {"formation_energy_eV_per_atom": -0.89, "energy_above_hull_meV_per_atom": 137, "band_gap_eV": 1.62, "gap_is_direct": false, "least_direct_gap_eV": 1.67, "density_g_per_cm3": 3.98, "volume_Å3_per_atom": 24.8, "magnetic_order": "ferromagnetic", "kind_of_order_is_decided_in_this_method": false, "net_moment_μB_per_formula_unit": 2.0, "formation_energy_with_spin_orbit_eV_per_atom": -0.869, "band_gap_with_spin_orbit_eV": 1.57, "dimensions_of_bonding": 3, "is_polar": false, "nearest_neighbours_Å": {"Co–Cl": 2.28, "Ni–Cl": 2.39, "Tl–Cl": 3.12}, "neighbours": {"Tl": "6 Cl at 3.12 Å [TlCl₆ octahedron, angles 75 to 106°]", "Ni": "6 Cl at 2.39 Å [NiCl₆ octahedron, angles 81 to 95°]", "Co": "6 Cl at 2.28 Å [CoCl₆ octahedron, angles 86 to 95°]", "Cl": "1 Co at 2.28 Å, 1 Ni at 2.39 Å (Co–Cl–Ni 97°) and 1 Tl at 3.12 Å"}, "shortest_distances_of_other_pairs_Å": {"Ni–Co": 3.49}, "lowest_mixture_of_other_formulas": [{"formula": "CoCl2", "space_group": "R-3m", "share_of_atoms": 0.333, "formation_energy_eV_per_atom": -1.06, "structure_is_from": "the Materials Project"}, {"formula": "NiCl2", "space_group": "R-3m", "share_of_atoms": 0.333, "formation_energy_eV_per_atom": -1.039, "structure_is_from": "the Materials Project"}, {"formula": "Tl2Cl3", "space_group": "Pnma", "share_of_atoms": 0.185, "formation_energy_eV_per_atom": -1.08, "structure_is_from": "the Materials Project"}, {"formula": "TlCl3", "space_group": "C2/m", "share_of_atoms": 0.148, "formation_energy_eV_per_atom": -0.855, "structure_is_from": "the Materials Project"}], "energy_above_that_mixture_meV_per_atom": 137}, "structure": {"cell": {"a": 6.048, "c": 7.046}, "sites": [["Tl", "1a", 0, 0, 0], ["Ni", "1d", "1/3", "2/3", 0.5], ["Co", "1f", "2/3", "1/3", 0.5], ["Cl", "6l", 0.3722, 0.015, 0.6866]], "relaxed_in": "r²SCAN+U+rVV10 (U = 2.4 eV on Ni and 2.3 eV on Co)", "before_relaxation": {"source": "a calculated one from the Alexandria database", "space_group": "P312", "cell": {"a": 6.096, "c": 7.17}, "sites": [["Tl", "1a", 0, 0, 0], ["Ni", "1d", "1/3", "2/3", 0.5], ["Co", "1f", "2/3", "1/3", 0.5], ["Cl", "6l", 0.3757, 0.0156, 0.6805]]}}, "notes_on_the_results": {"notes": ["The lowest orders that were compared lie within 1 meV per magnetic atom of each other, so in this method the crystal would order only below about 10 K, if at all, unless other pairs of spins couple more strongly.", "Through its 6 Cl, Tl shares corners with 6 Ni and 6 Co. Through its 6 Cl, Ni shares edges with 3 Co, and corners with 6 Tl. Through its 6 Cl, Co shares edges with 3 Ni, and corners with 6 Tl.", "The magnetic order is undecided, since the lowest states are too close to rank with confidence.", "Occupations of the d shells' natural orbitals, out of 1 for each spin, with U = 2.3 eV on Co and 2.4 eV on Ni: Ni, majority 1.00 × 5 and minority 1.00 × 3, 0.18 × 2; Co, 0.99 × 3, 0.37 × 2 in both spins.", "The band gap runs from the top of the valence bands at a point near k = (0.67, −0.33, 0.17) in the majority spin to the bottom of the conduction bands at a point near k = (0.66, −0.32, 0.39) in the other. At their nearest, the two edges' k-points lie 0.20 Å⁻¹ apart. The least direct gap within one spin lies at a point near k = (0.67, −0.33, 0.24). Here k is in the reciprocal axes of the conventional cell."]}, "run_times": {"relaxation_and_ground_state": ["The learned potential PET-OMat, first guess at the structure, which DFT may not use (9 atoms): 11 s on 4 vCPUs (AMD EPYC).", "Our DFT code, r²SCAN+U+rVV10 single point, 11 runs (9 atoms): from 7 s (36 k-points, light settings) to 32 s (4×4×4 k-mesh, spin-polarised) on 4 vCPUs (Intel Xeon), summing to 3.8 min.", "Our DFT code, r²SCAN+U+rVV10 single point, 6 runs (18 atoms, spin-polarised, light settings): from 9 s (32 k-points) to 26 s (48 k-points) on 16 vCPUs, summing to 88 s.", "Our DFT code, r²SCAN+U+rVV10 search for the lowest filling of the orbitals, 2 runs (9 atoms, 12 k-points, spin-polarised, light settings): 97 s to 5.6 min each on 4 vCPUs (Intel Xeon).", "Our DFT code, r²SCAN+U+rVV10 relaxation, 5 runs (spin-polarised): from 20 s (9 atoms, 4×4×4 k-mesh, 7 steps) to 32 s (9 atoms, 4×4×4 k-mesh, 2 steps) on 16 vCPUs, summing to 2.1 min.", "Our DFT code, r²SCAN+U+rVV10 relaxation (18 atoms, 96 k-points, spin-polarised, 2 steps): 68 s on 32 vCPUs (AMD EPYC).", "Our DFT code, r²SCAN+U+rVV10 single point with band energies, 3 runs (9 atoms, 192 k-points, spin-polarised): from 23 s (bands at 42 k-points) to 34 s (bands at 83 k-points) on 16 vCPUs (Intel Xeon), summing to 86 s.", "Our DFT code, r²SCAN+U+rVV10 single point with band energies (9 atoms, 36 k-points, bands at 16 k-points, spin-polarised): 26 s on 4 vCPUs (Intel Xeon).", "Our DFT code, r²SCAN+U+rVV10+SOC single point with band energies (9 atoms, 36 k-points, bands at 16 k-points): 25 s on 16 vCPUs (Intel Xeon).", "Together these used 2.8 vCPU-hours."]}}